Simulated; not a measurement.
{"formula": "K2BiScTe4", "space_group": "P2/m", "property": "refractive index and optical absorption", "method": {"name": "r²SCAN+rVV10 by independent particles, moved to HSE06's gap, without excitons, local fields, phonons or spin–orbit coupling", "program": "dft", "known_error": "In our tests on 54 crystals with direct gaps over 1.2 eV, it missed the refractive index measured below the gap by 3% on average, while Abbe numbers were about a quarter too high, and absorption near the edge was often only half the measured."}, "notes": ["If p, d or f levels of Bi and Te form a band edge, spin–orbit coupling mixes them, which can shrink the spread between polarisations.", "The onsets share the error of HSE06's gap. In our tests on 56 compounds of Tl, Pb or Bi, HSE06 without spin–orbit coupling missed the measured gap by 0.5 eV on average, and was usually too wide.", "Coordinates of k are in the reciprocal axes of the conventional cell.", "The remaining notes are on the crystal's structure and ground state.", "Without spin–orbit coupling, the gap in r²SCAN+rVV10 of a compound of Pb, Bi or Po can be far wider than the real one, as it is in PbTe and Bi₂Te₃.", "With spin–orbit coupling a gap in r²SCAN+rVV10 is usually too narrow, so it needn't be nearer the real one than the gap without."], "caution": "Some of these results are doubtful; see the notes after them.", "values": {"refractive_index_at_long_wavelengths": 2.98, "electronic_permittivity": 8.89, "refractive_index_at_589_nm": 3.88, "refractive_index_at_589_nm_by_polarisation": {"nearly perpendicular to the ab plane": 3.05, "along b": 4.21, "at 3° from a": 4.26}, "birefringence_at_long_wavelengths": 0.449, "birefringence_at_589_nm": 1.206, "abbe_number": null, "onset_of_direct_absorption_at_1_per_μm_eV": 2.17, "onset_above_band_gap_eV": 0.02, "onset_of_direct_absorption_at_10_per_μm_eV": 2.34, "direct_absorption_at_589_nm_per_μm": 0, "efficiency_of_an_ideal_solar_cell_0.5_μm_thick_by_direct_absorption_percent": 19.0}, "structure": {"cell": {"a": 7.704, "b": 4.4, "c": 8.467, "beta": 107.2}, "sites": [["K", "1a", 0, 0, 0], ["K", "1e", 0.5, 0.5, 0], ["Bi", "1f", 0, 0.5, 0.5], ["Sc", "1g", 0.5, 0, 0.5], ["Te", "2m", 0.252, 0, 0.7097], ["Te", "2n", 0.2792, 0.5, 0.2975]], "relaxed_in": "r²SCAN+rVV10", "starting_structure": "a calculated one from the Alexandria database"}, "ground_state": {"method": "r²SCAN+rVV10", "program": "dft", "energy_above_hull_meV_per_atom": 8, "magnetic_order": "none"}, "notes_on_the_results": {"notes": ["Every transition is moved up by 0.29 eV, which makes the least direct gap 2.17 eV, as in HSE06. The band gap in HSE06 is 2.14 eV, and without phonons nothing is absorbed between the two.", "The transition across r²SCAN+rVV10's least direct gap, at the zone-boundary point k = (0.5, 0, 0), is allowed: its Kane energy 2|p|²/m is 2.31 eV, as a mean over polarisations. That is summed over the 2 transitions within about 0.03 eV of the lowest. Another strong transition lies only 0.08 eV higher, and isn't counted.", "Some polarisation reaches 1 per μm at 2.17 eV, and at 2.35 eV all of them do, a spread of 0.18 eV. The first polarisation lies along b and the last nearly perpendicular to the ab plane, 90° apart.", "Up to 9 eV, the mean ε₂, smoothed by 0.1 eV, has peaks of 13 at 2.6 eV, 13 at 3.4 eV, 16 at 4.0 eV and 4.8 at 6.5 eV.", "The mean index rises by 0.7612 from 656 to 486 nm, for an Abbe number of 3.8, which doesn't count, since the crystal absorbs at or near those wavelengths.", "Sunlight (AM1.5G) offers 11.7 mA/cm² above the band gap of 2.14 eV, of which a film 500 nm thick on a mirror, with no reflection at its front, absorbs 11.2. With only the radiative loss of a perfect absorber with that gap, a film's efficiency would be 19.0%.", "Spin–orbit coupling, which is left out, narrows the least direct gap by 0.78 eV, and may move the onsets by as much. The absorption at 589 nm could then be much stronger. A solar cell's efficiency could be far from this one."]}, "run_times": {"this_property": ["HSE06 single point with band energies (8 atoms, 48 k-points, bands at 6 k-points): 14 s on 16 vCPUs (AMD EPYC).", "r²SCAN+rVV10 single point with independent-particle optics (8 atoms, 72 k-points, 36-point k-mesh for the optics, 107 bands, k·p interpolation between the k-points): 40 s on 4 vCPUs (Intel Xeon).", "r²SCAN+rVV10 single point with independent-particle optics (8 atoms, 72 k-points, 1 k-point for the optics, 22 empty bands): 22 s on 4 vCPUs (Intel Xeon).", "Together these used 7.9 vCPU-minutes."]}}